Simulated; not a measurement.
{"formula": "NaLa(SO4)2·H2O", "space_group": "P3_121", "property": "spin–orbit splittings at the band edges", "method": {"name": "r²SCAN with spin–orbit coupling", "program": "dft", "known_error": "In our tests on 11 semiconductors with no atom heavier than tellurium, r²SCAN's split-off energies were typically 5% under the measured ones (in Carrier and Wei, arXiv:cond-mat/0403409), while its gaps are usually too narrow, and its spin splittings have had only one test against measurement (Sakano et al., arXiv:1205.3005)."}, "notes": ["The bands, and so the gap, were made self-consistent with spin–orbit coupling, with no atom moved.", "Coordinates of k are in the reciprocal axes of the conventional cell.", "The remaining notes are on the crystal's structure and ground state.", "The gap in r²SCAN is typically 20 to 30% too narrow, by our tests."], "caution": "The crystal's structure or ground state is in some doubt; see the notes after the results.", "structure": {"cell": {"a": 7.075, "c": 12.956}, "sites": [["Na", "3a", 0.4759, 0, "1/3"], ["La", "3b", 0.435, 0, "5/6"], ["H", "6c", 0.06, 0.9534, 0.5311], ["S", "6c", 0.0119, 0.4551, 0.413], ["O", "3b", 0.0762, 0, "5/6"], ["O", "6c", 0.1171, 0.6191, 0.8459], ["O", "6c", 0.1322, 0.3953, 0.9854], ["O", "6c", 0.1345, 0.64, 0.3412], ["O", "6c", 0.1607, 0.4068, 0.473]], "relaxed_in": "r²SCAN", "starting_structure": "a measured one from the Crystallography Open Database"}, "values": {"r²SCAN_gap_without_the_coupling_eV": 5.59, "r²SCAN_gap_with_the_coupling_eV": 5.52, "valence_top_at": "near k = (0, 0, 0.08)", "conduction_bottom_at": "near k = (0, 0, 0.08)", "valence_spin_splitting_meV": 2, "valence_spin_splitting_coefficient_α_eV_Å": "under 0.05", "conduction_spin_splitting_meV": 10, "conduction_spin_splitting_coefficient_α_eV_Å": "under 0.05"}, "ground_state": {"method": "r²SCAN", "program": "dft", "energy_above_hull_meV_per_atom": 0, "magnetic_order": "none"}, "notes_on_the_results": {"notes": ["Without the coupling, neither edge is a threefold level that lies clear of the other bands, so no split-off energy is given.", "Spins at the valence edge: the band's two branches lie 2.4 meV apart. The edge lies 0.040 Å⁻¹ from Γ, where time reversal makes them meet, and under 1 meV higher than the band there. Near Γ they have no splitting that is linear in k, or one with a coefficient under 0.05 eV Å. The fit gives about 0.030, which is too small to be resolved here.", "Spins at the conduction edge: the band's two branches lie 10 meV apart. The edge lies 0.121 Å⁻¹ from Γ, where time reversal makes them meet, and 2.4 meV lower than the band there. Near Γ they have no splitting that is linear in k, or one with a coefficient under 0.05 eV Å. The fit gives about 0.044, which is too small to be resolved here.", "The remaining notes are on the crystal's structure and ground state.", "Learned potentials relaxed some other structures of this formula and put them higher, and DFT didn't calculate them, so one may still be lower."]}, "run_times": {"this_property": ["r²SCAN+SOC single point with band energies (45 atoms, 36 k-points, with a search for the band edges over many further k-points): 2.8 min on 16 vCPUs (AMD EPYC)."]}}